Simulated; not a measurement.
{"formula": "ScVIr2Sb2", "space_group": "Pmn2_1", "property": "elastic stiffness", "method": {"name": "r²SCAN, from the stresses under strains of about 1% with the atoms relaxed, at 0 K", "program": "dft", "known_error": "In our tests of r²SCAN on semiconductors and insulators without moments, the bulk modulus was typically 6% from the measured one (167 crystals), and the shear modulus 4%, mostly too high (57). The strained cells have tetrahedra with Blöchl's correction."}, "notes": ["The constants are the independent ones, in Voigt's notation, with x along a and y in the plane of a and b.", "The first three moduli are a polycrystal's, as Hill's means of Reuss's and Voigt's bounds, and they give the sound speeds and the Debye temperature. The hydrostatic bulk modulus is a single crystal's, in the limit of zero pressure. The minimum conductivity is Cahill's estimate of what vibrations alone would carry in the same solid fully disordered, at high temperature, and isn't the crystal's.", "An elastically stable crystal can still have unstable vibrations.", "The values leave out spin–orbit coupling."], "caution": "The crystal's structure or ground state is in some doubt; see the notes after the results.", "values": {"bulk_modulus_GPa": 157, "shear_modulus_GPa": 66.5, "young_modulus_GPa": 175, "poisson_ratio": 0.31, "elastically_stable": true, "elastic_constants_GPa": {"C11": 253, "C12": 106, "C13": 116, "C22": 246, "C23": 114, "C33": 241, "C44": 72.5, "C55": 68.7, "C66": 58.1}, "density_g_per_cm3": 10.2, "hydrostatic_bulk_modulus_GPa": 157, "bulk_modulus_bounds_GPa": [157, 157], "shear_modulus_bounds_GPa": [66.3, 66.7], "universal_anisotropy_index": 0.03, "bulk_over_shear_modulus": 2.36, "young_moduli_along_x_y_z_GPa": [183, 178, 167], "linear_compressibilities_along_x_y_z_per_TPa": [2.07, 2.2, 2.11], "longitudinal_sound_speed_km_per_s": 4.9, "transverse_sound_speed_km_per_s": 2.55, "mean_sound_speed_km_per_s": 2.85, "debye_temperature_K": 315, "minimum_lattice_thermal_conductivity_W_per_m_K": 0.77}, "structure": {"cell": {"a": 4.385, "b": 8.698, "c": 6.157}, "sites": [["Sc", "2a", 0, 0.1258, 0], ["V", "2a", 0, 0.6212, 0.0227], ["Ir", "2a", 0, 0.3887, 0.2795], ["Ir", "2a", 0, 0.8547, 0.2392], ["Sb", "2a", 0, 0.1217, 0.4952], ["Sb", "2a", 0, 0.6285, 0.531]], "relaxed_in": "r²SCAN", "starting_structure": "a calculated one from the Open Quantum Materials Database"}, "ground_state": {"method": "r²SCAN", "program": "dft", "energy_above_hull_meV_per_atom": 0, "magnetic_order": "none"}, "notes_on_the_results": {"notes": ["The remaining notes are on the crystal's structure and ground state.", "In r²SCAN, a gap as narrow as this crystal's is often half the real one, or less."]}, "run_times": {"this_property": ["r²SCAN relaxation in a fixed cell for the elastic constants, 6 runs (12 atoms, 1,408 k-points): from 59 s (6 steps) to 2.6 min (4 steps) on 16 vCPUs, summing to 10 min."]}}